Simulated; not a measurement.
{"formula": "HfRhIrAl", "space_group": "I-4m2", "property": "plasma frequency and Fermi velocity", "method": {"name": "r²SCAN", "program": "The DFT code and BoltzTraP2 26.3.1", "known_error": "In our tests on 28 metals, its plasma frequencies missed the measured ones by 13% in the median and were mostly too high, most of all in the magnets Fe and FeSn, at 1.7 and 2.6 times the measured."}, "notes": ["BoltzTraP2 interpolated the bands from 301 irreducible k-points. The sums over the Fermi surface are at 300 K, without spin–orbit coupling. The plasma frequency is Drude's, unscreened. All electrons are taken to have one mean free path λ, which isn't calculated. Correlations that make electrons heavier are left out."], "caution": "Some of these results are doubtful; see the notes after them.", "values": {"plasma_frequency_eV": 4.95, "rms_fermi_velocity_1e5_m_per_s": 8.31, "resistivity_times_mean_free_path_1e-16_ohm_m2": 16.8, "lowest_plasma_frequency_eV": 1.21, "highest_plasma_frequency_eV": 8.41, "resistivity_times_mean_free_path_along_best_axis_1e-16_ohm_m2": 5.9, "resistivity_times_mean_free_path_along_worst_axis_1e-16_ohm_m2": 229}, "structure": {"cell": {"a": 4.245, "c": 6.854}, "sites": [["Hf", "2a", 0, 0, 0], ["Rh", "2c", 0, 0.5, 0.25], ["Ir", "2d", 0, 0.5, 0.75], ["Al", "2b", 0, 0, 0.5]], "relaxed_in": "r²SCAN", "starting_structure": "a calculated one from the Open Quantum Materials Database"}, "ground_state": {"method": "r²SCAN", "program": "dft", "energy_above_hull_meV_per_atom": 17, "magnetic_order": "none"}, "notes_on_the_results": {"notes": ["The plasma frequency is 1.21 eV in the ab plane and 8.41 along c, with a root mean square of 4.95. On their own k-mesh, these sums have 0.21 states per eV and atom at the Fermi level.", "The resistivity times λ is 229 × 10⁻¹⁶ Ω m² in the ab plane and 5.90 along c, with a harmonic mean of 16.8.", "Its free electrons move almost only along one direction. Such a metal often opens a gap by a Peierls distortion, which needs a larger cell or less symmetry than the relaxation allows."]}, "run_times": {"this_property": ["r²SCAN single point with band energies, 3 runs (4 atoms, 9×9×9 k-mesh): from 12 s (bands at 114 k-points) to 20 s (bands at 320 k-points) on 4 vCPUs (AMD EPYC), summing to 46 s.", "BoltzTraP2, band interpolation and Boltzmann transport, 2 runs (4 atoms, 4 bands): 7 s (114 irreducible k-points) and 8 s (301 irreducible k-points) on 4 vCPUs (Intel Xeon).", "Together these used 4.1 vCPU-minutes."]}}